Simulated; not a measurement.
{"formula": "HfTiN2", "space_group": "P4/mmm", "property": "band gap", "method": {"name": "HSE06, without phonons or spin–orbit coupling", "program": "dft", "known_error": "In our tests HSE06 closed several narrow gaps, of up to 0.3 eV, and an optical one of 0.75 eV. A zero can also be false where the real crystal has a lower symmetry."}, "notes": ["The calculation keeps the crystal's symmetry, so it could miss a gap that needs orbitals or charges to order, or atoms to pair."], "structure": {"cell": {"a": 3.116, "c": 4.395}, "sites": [["Hf", "1a", 0, 0, 0], ["Ti", "1d", 0.5, 0.5, 0.5], ["N", "1b", 0, 0, 0.5], ["N", "1c", 0.5, 0.5, 0]], "relaxed_in": "r²SCAN", "starting_structure": "an ordered model of a disordered alloy, made by putting other elements into a structure from the Materials Project or the Crystallography Open Database and relaxing it with the learned potential PET-OMat"}, "values": {"band_gap_eV": 0.0}, "ground_state": {"method": "r²SCAN", "program": "dft", "energy_above_hull_meV_per_atom": 46, "band_gap_eV": 0.0, "band_gap_with_spin_orbit_eV": 0.0, "magnetic_order": "none"}, "notes_on_the_results": {"notes": ["The remaining notes are on the crystal's structure and ground state.", "Another structure of this formula, one from Alexandria in space group I4_1/amd, lies 6 meV per atom below the crystal."]}, "run_times": {"this_property": ["HSE06 single point with band energies (4 atoms, 432 k-points, bands at 6 k-points): 38 s on 16 vCPUs (AMD EPYC).", "HSE06 single point (4 atoms, 432 k-points): 46 s on 16 vCPUs (AMD EPYC).", "Together these used 22 vCPU-minutes."]}}